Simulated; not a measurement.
{"formula": "ScNbMo4", "space_group": "F-43m", "property": "Bader charges", "method": {"name": "r²SCAN, with Bader's analysis of the density", "program": "our DFT code", "known_error": "In our tests on over 100 crystals, our DFT code's and VASP's mean charges of an element differed by 0.01 e in the median, and by about 0.3 e at most, in perchlorates, where our DFT code's match a calculation with all the electrons."}, "notes": ["A Bader charge is not an oxidation state: in a salt it's usually smaller, and in an alloy it also counts how the atoms share the space.", "Our own script averages the atoms' charges, and gives any maximum of the density on a bond between two like atoms of a non-metal or metalloid to those atoms.", "Electrons between the atoms, as in an electride, count as an atom's unless the density has a maximum there."], "structure": {"cell": {"a": 7.491}, "sites": [["Sc", "4a", 0, 0, 0], ["Nb", "4c", 0.25, 0.25, 0.25], ["Mo", "16e", 0.6249, 0.6249, 0.6249]], "relaxed_in": "r²SCAN", "starting_structure": "a calculated one from the Alexandria database"}, "values": {"mean_charges_e": {"Sc": 1.56, "Nb": 0.73, "Mo": -0.57}, "mean_basin_volumes_Å3": {"Sc": 10.7, "Nb": 17.5, "Mo": 19.2}}, "ground_state": {"method": "r²SCAN", "program": "our DFT code", "energy_above_hull_meV_per_atom": 54, "magnetic_order": "none"}, "run_times": {"this_property": ["Our DFT code, r²SCAN single point with Bader charges (6 atoms, 1,024 k-points): 13 s on 4 vCPUs (AMD EPYC)."]}}